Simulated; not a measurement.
{"formula": "TlPrMo2O8", "space_group": "P4/nnc", "property": "electric field gradients and quadrupole couplings", "method": {"name": "r²SCAN", "program": "our DFT code", "known_error": "In our tests on 74 crystals, 83 quadrupole couplings of various elements lay typically 10% from the measured ones, and within 25% four times in five, though small ones can be far off."}, "notes": ["The gradients are for atoms at rest. Vzz is the tensor's principal value of largest size. A coupling is the size of eQVzz/h, for the isotope's tabulated quadrupole moment Q (Stone, IAEA, INDC(NDS)-0833, 2021).", "Spin–orbit coupling is left out, which can move the gradients at and beside Tl. In our tests it moved some heavy elements' by next to nothing, and Bi's in Bi₂Se₃ by over half.", "We haven't compared a gradient at Tl with measurement, so the known error doesn't cover it.", "Any hyperfine field from the 4f moments of Pr is left out.", "The remaining notes are on the crystal's structure and ground state.", "Pr is calculated as trivalent, with its 4f electrons held in the core, so their moment and levels are left out. Its PAW file is pslibrary's, regenerated with an added f projector that was set by agreement with VASP.", "Pr's filled 4f level can really lie above the anions' bands, and narrow the gap greatly.", "The gap in r²SCAN is usually too narrow, unless a real 4f level lies inside it.", "The ground state's values with spin–orbit coupling are our DFT code's without it, plus the changes that VASP finds in r²SCAN, since our DFT code can't add it with our PAW files that hold 4f electrons in the core."], "caution": "Some of these results are doubtful; see the notes after them.", "structure": {"origin_choice": 2, "cell": {"a": 6.312, "c": 9.633}, "sites": [["Tl", "2a", 0.25, 0.25, 0.25], ["Pr", "2b", 0.25, 0.25, 0.75], ["Mo", "4d", 0.25, 0.75, 0], ["O", "16k", 0.0585, 0.6329, 0.1102]], "relaxed_in": "r²SCAN", "starting_structure": "a calculated one from the Materials Project"}, "values": {"sites": {"Tl": {"Vzz_1e21_V_per_m2": 7.04, "asymmetry": 0.0}, "Pr": {"Vzz_1e21_V_per_m2": null}, "Mo": {"Vzz_1e21_V_per_m2": -5.51, "asymmetry": 0.0, "isotope": "95Mo", "quadrupole_coupling_size_MHz": 2.93, "highest_NQR_line_MHz": 0.88}, "O": {"Vzz_1e21_V_per_m2": -2.43, "asymmetry": 0.92, "Vzz_axis": "at 84° to its shortest bond (to Mo)", "isotope": "17O", "quadrupole_coupling_size_MHz": 1.51, "highest_NQR_line_MHz": 0.404}}}, "ground_state": {"method": "r²SCAN", "program": "our DFT code", "energy_above_hull_meV_per_atom": 0, "magnetic_order_without_4f_moments": "none"}, "notes_on_the_results": {"notes": ["In 10²¹ V/m², Vzz comes out as +7.42 (asymmetry 0.00) at Pr. That isn't given as a value, since the 4f electrons are frozen as a round shell, which leaves out their own gradient.", "By Löwdin's projections, O's p orbital along the axis of Vzz holds 1.66 electrons, and the two across it 1.58 each on average. These counts move charge from anions to cations, so they compare only between sites with like neighbours, and to about 0.03 electron. In our tests an imbalance of under 0.2 electron followed the gradient poorly.", "Where the asymmetry is near 1, Vzz's sign and axis say little."]}, "run_times": {"this_property": ["Our DFT code, r²SCAN single point with electric field gradients (24 atoms, 100 k-points): 15 s on 4 vCPUs (AMD EPYC).", "Our DFT code, r²SCAN single point (24 atoms, 100 k-points): 25 s on 4 vCPUs (AMD EPYC).", "Together these used 2.7 vCPU-minutes."]}}